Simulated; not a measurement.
{"formula": "SrCa2Te3", "space_group": "Immm", "property": "point defect", "of": {"defect": "Yb on Ca's site"}, "method": {"name": "r²SCAN+rVV10 supercell at one k-point, searched from several starting structures in PBEsol, corrected for its size, and set against HSE06's band edges", "program": "VASP 6.6.1, with our DFT code for the band edges and the permittivity, and pydefect 0.10.1 for the correction", "known_error": "Levels of a 4f shell weren't checked against measurement, but in r²SCAN Eu's lay 1.1 and 2.9 eV nearer the valence band, in two crystals, than an empirical model of spectra puts them; formation energies were 0.5 eV off for Schottky and Frenkel pairs, nearly all in halides, and a like calculation of neutral oxygen vacancies was 0.8 eV off."}, "notes": ["Charges from +4 to −2 were calculated, in a supercell of 48 atoms whose images lie 11.2 Å apart. There, at one mean-value k-point, away from Γ, VASP relaxed 21 defect structures with PBEsol, and then, with r²SCAN+rVV10, the best at each charge that the defect held. A relaxation stops, often at its first step in the second functional, once it is predicted to gain under 4 meV more in the first or 8 meV in the second, and that gain is counted. One that runs out of steps may have up to 50 meV left. The size correction (after Kumagai and Oba) uses a static permittivity of 11.0 to 11.6 by axis.", "An electron that might trap itself beside it wasn't sought. Only the nearest neighbours are listed, so longer bonds may be left out.", "The remaining notes are on the crystal's structure and ground state.", "The gap in r²SCAN+rVV10 is typically 20 to 30% too narrow, by our tests.", "With spin–orbit coupling a gap in r²SCAN+rVV10 is usually too narrow, so it needn't be nearer the real one than the gap without."], "caution": "Some of these results are doubtful; see the notes after them.", "values": {"stable_charges": null, "transition_levels": null, "formation_energy_with_fermi_level_at_valence_band_top_eV": null, "formation_energy_with_fermi_level_in_mid_gap_eV": null}, "structure": {"cell": {"a": 4.561, "b": 6.472, "c": 13.688}, "sites": [["Sr", "2a", 0, 0, 0], ["Ca", "4i", 0, 0, 0.3345], ["Te", "2d", 0.5, 0, 0.5], ["Te", "4j", 0.5, 0, 0.1738]], "relaxed_in": "r²SCAN+rVV10", "starting_structure": "a calculated one from the Alexandria database"}, "ground_state": {"method": "r²SCAN+rVV10", "program": "our DFT code", "energy_above_hull_meV_per_atom": 11, "magnetic_order": "none"}, "notes_on_the_results": {"notes": ["The band edges are HSE06's, by our DFT code, 2.3 eV apart. Aligned by the mean electrostatic potential, HSE06's valence-band top lies 0.24 eV below r²SCAN+rVV10's, and its conduction-band bottom 0.16 eV above r²SCAN+rVV10's, whose gap is 1.92 eV with the supercell's settings. These values leave out spin–orbit coupling, which narrows the ground state's gap by 0.27 eV. Unless it is said below, a deep level stays put while those edges move, so its depth changes by that edge's shift.", "The defect's levels aren't settled, since at a charge of −2 a run didn't finish or didn't settle.", "The study goes on without counting those runs of the defect, so none of the numbers below is settled. That leaves no calculated state at a charge of −2, though one there may be stable. It may lie far lower, so any formation energy below may be far too high, and any charge beyond those that were calculated is a guess. As the Fermi level rises through the gap, the defect's charge goes from +1 to 0. (+1/0) lies 1.96 eV above the valence-band top and 0.37 eV below the conduction-band bottom: its hole traps itself on a single Yb (one with 6 Te neighbours). That comes from the closed shell's own orbital, counted from the band edge, which avoids the self-interaction that spreads such a carrier. This level moves with that edge, so HSE06's shift is no part of its depth.", "At a charge of 0, it has 6 Te at 3.15 to 3.22 Å, where Ca had 6 Te at 3.17 to 3.24 Å. At a charge of +1 the defect has the trapped hole. 100% of its orbital is on one Yb. The Yb's 6 bonds to Te, of 3.15 to 3.22 Å, shorten by 0.02 Å.", "Formation energy, not settled: −0.72 eV with the Fermi level in mid-gap (−1.88 eV at the valence-band top and 0.07 eV at the conduction-band bottom), under the conditions of growth that favour the defect most, with chemical potentials, counted from the elements at 0 K, of 0.00 eV for Yb and −0.17 eV for Ca, in equilibrium with solid CaTe from the Materials Project and solid YbTe from the Materials Project. Where the energy is below zero, the defect would form until it had moved the Fermi level. These energies put the crystal 11 meV per atom above its competing phases of other formulas, which is within the functional's error, so it is taken as level with them, which narrows the chemical potentials' range or fixes them.", "At a charge of +1 the defect can capture an electron from the conduction-band bottom, which frees 0.37 eV. Its luminescence isn't settled, since its levels aren't, so these numbers are only for information. The atoms then move, by 0.8 amu^½ Å in mass-weighted distance, and give 0.12 eV to phonons, so the emission peaks at 0.24 eV. Of that relaxation, 0.11 eV is the correction for the cell's size, mostly for the ions' polarisation beyond it. The motion and its forces are only those within the cell. They relax too little within the cell for the phonons' energy to be told from noise, but by a classical estimate the band is 0.19 eV wide at half its height at 300 K. As it came, that energy is 22 meV, for a Huang–Rhys factor of 5.6, which is only for information. The two states' parabolas cross 0.12 eV up, which is the classical barrier to capture without light. Any error in HSE06's gap passes into these energies.", "At a charge of 0 and −2 at least one starting structure didn't settle, or rearranged the whole cell, and is left out. Where Yb has a partly filled d or f shell, its levels are less sure, since r²SCAN misplaces such a shell. Spin–orbit coupling is left out, though it is strong in the f shell of Yb."]}, "run_times": {"this_property": ["Our DFT code, r²SCAN single point, 2 runs (6 atoms): 6 s (48 k-points) and 11 s (192 k-points) on 4 vCPUs (AMD EPYC).", "Our DFT code, r²SCAN single point with band energies, 3 runs (6 atoms, 48 k-points): from 11 s (bands at 18 k-points) to 15 s (bands at 38 k-points) on 4 vCPUs (AMD EPYC), summing to 39 s.", "Our DFT code, HSE06 single point with band energies (6 atoms, 48 k-points, bands at 2 k-points): 47 s on 16 vCPUs (Intel Xeon).", "Our DFT code, r²SCAN single point with band energies (6 atoms, 135 k-points, bands at 4 k-points): 7 s on 4 vCPUs (Intel Xeon).", "Our DFT code, r²SCAN DFPT Γ-point phonons, permittivity and Born charges with their ground state (6 atoms, 72 k-points, further k-points of its own for the field's response): 32 s on 16 vCPUs (Intel Xeon).", "pydefect, finite-size charge corrections, 26 runs: 1 to 4 s each on 4 vCPUs, summing to 67 s.", "Its runs, timed or not, include those on the perfect crystal, and any on an element, but not those behind its hull of competing phases."]}}